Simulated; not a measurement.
{"formula": "V5Mo2Cr", "space_group": "Pbam", "property": "magnetic ground state among collinear orders", "method": {"name": "r²SCAN", "program": "dft", "known_error": "On metals of V to Ni other than oxides and halides in our tests, it told rightly whether a magnet has a net moment or is an antiferromagnet in 82 of 96, made strong magnets' net moments 14% too large on average, and gave moments to 13 of 22 that have no magnetic order. Its competing phases and elements may have used any of our builds. Put on one zero, their energies agreed within 0.13 meV per atom in nine of ten, but about one magnetic run in fifty ended in another state."}, "notes": ["The moments are spins alone, and a site's is that within a sphere whose radius is about 0.4 of its atom's shortest bond.", "A label such as V1 counts that element's sites, in the structure's order.", "r²SCAN puts the magnetic metals Cr, Fe and Co too low in energy beside many of their compounds, so one that has been made can seem unstable, most of all where that element is among its competing phases.", "Plain r²SCAN's moments in the antiferromagnetic metals that we tested were about right where the measured ones are large, but 1 to 2 μB too high where those are about 2 μB or less. Plain r²SCAN also gives moments, small or large, to many metals that have no magnetic order."], "caution": "Some of these results are doubtful; see the notes after them.", "values": {"magnetic_order": "antiferromagnetic", "kind_of_order_is_decided_in_this_method": false, "net_moment_μB_per_formula_unit": 0.0, "site_moments_μB": {"V1": [0.67, -0.67], "V2": [0.55, -0.55], "Cr": [1.04, -1.04]}, "list_of_orders": [{"order": "the ground state's order (spins opposed in all of the Cr–V1 pairs at 2.51 Å)", "energy_meV_per_magnetic_atom": -2.8}, {"order": "no moments", "energy_meV_per_magnetic_atom": 0}]}, "structure": {"cell": {"a": 5.032, "b": 10.001, "c": 4.366}, "sites": [["V", "2a", 0, 0, 0], ["V", "4g", 0.14, 0.2539, 0], ["V", "4h", 0.1646, 0.6122, 0.5], ["Mo", "4h", 0.1689, 0.8702, 0.5], ["Cr", "2c", 0, 0.5, 0]], "relaxed_in": "r²SCAN", "starting_structure": "a calculated one from the Alexandria database"}, "ground_state": {"method": "r²SCAN", "program": "dft", "energy_above_hull_meV_per_atom": 97}, "notes_on_the_results": {"notes": ["By their coarse meshes of k-points, the list's energies can be several meV off.", "The magnetic order is undecided, since the lowest states are too close to rank with confidence. The values are for one of them. Spins are opposed in all of the Cr–V1 pairs at 2.52 Å and in all of the V2–V2 pairs at 2.52 Å. Only some starts reach its moments, and DFT often gives such a metal moments that the real one lacks, so this one's may not be real.", "This is the lowest state found from 16 collinear starts. The list's distances and energies, per magnetic atom, are from rougher runs with fewer k-points, on the structure relaxed from parallel spins. With the two compared states relaxed and with the full k-points, this state lies 4.0 meV per magnetic atom below the state without moments. The atoms that count as magnetic here are 3/5 of the V and all of the Cr."]}}